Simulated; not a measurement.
{"formula": "AgMn2S4", "space_group": "P2/m", "property": "magnetic moments under pressure", "method": {"name": "r²SCAN, from cells of slightly less and more volume with the shape and atoms relaxed, at 0 K", "program": "dft", "known_error": "In our tests of r²SCAN on three strongly magnetic metals, the net moment's fall with pressure was within 12% of the measured one in two of them, but three times too small in YFe₂, and in 29 crystals whose d ln m/d ln V was 1 or more, another meta-GGA found no magnetic order in half, and typically differed by a factor of two in the rest."}, "notes": ["The remaining notes are on the crystal's structure and ground state.", "Without a U, r²SCAN can turn an insulating sulfide or selenide with moments into a metal, as r²SCAN did GaV₄S₈ in our tests, though most such metals had no gap in HSE06 either.", "r²SCAN can give a metal moments that are too large, or that the real one lacks, and can choose the wrong order."], "structure": {"cell": {"a": 6.068, "b": 3.459, "c": 6.624, "beta": 105.03}, "sites": [["Ag", "1b", 0, 0.5, 0], ["Mn", "1c", 0, 0, 0.5], ["Mn", "1h", 0.5, 0.5, 0.5], ["S", "2m", 0.2666, 0, 0.2928], ["S", "2n", 0.2127, 0.5, 0.7084]], "relaxed_in": "r²SCAN", "starting_structure": "a calculated one from the Alexandria database"}, "values": {"log_moment_slope_with_log_volume": 0.16, "hydrostatic_bulk_modulus_GPa": 44.0}, "ground_state": {"method": "r²SCAN", "program": "dft", "energy_above_hull_meV_per_atom": 17, "magnetic_order": "ferromagnetic"}, "notes_on_the_results": {"notes": ["With 2% less and more volume (steps of 0.02 in ln V), and the shape and atoms relaxed, in the same magnetic order, the pressure changes by +1.03 and −0.74 GPa, which is a bulk modulus of 44.0 GPa. Each 1% of volume changes a by 0.42%, b by 0.06% and c by 0.32%, and the angles too.", "The integral of the spin density's size, which is 1.18 μB per atom, changes by −0.44% when squeezed and by +0.20% when stretched, so d ln m/d ln V is 0.16. The net moment doesn't change.", "The remaining notes are on the crystal's structure and ground state.", "The crystal lies 17 meV per atom above another structure of this formula, one built by analogy with a form of AgCr₂S₄, in space group Fd-3m."]}, "run_times": {"this_property": ["r²SCAN relaxation in a fixed cell, 11 runs (14 atoms, 336 k-points, spin-polarised): from 47 s (2 steps) to 3.0 min (4 steps) on 16 vCPUs, summing to 17 min."]}}